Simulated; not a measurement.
{"formula": "KNaCeCl6", "space_group": "P-31c", "property": "effective masses", "method": {"name": "r²SCAN+rVV10 without spin–orbit coupling or phonons, as the bare bands' conductivity masses, averaged over each edge's carriers at 300 K", "program": "The DFT code and BoltzTraP2 26.3.1"}, "notes": ["A carrier's mass is the harmonic mean over directions.", "The distance to the next band is the least at one k-point, among the states within 0.1 eV of the edge.", "A density-of-states mass gives the effective density of states at 300 K, and can lie under the conductivity mass where a band isn't parabolic.", "Values are capped at 50 mₑ. A heavier mass is only rough, and the interpolation's noise can make it far too light.", "Coordinates of k are in the reciprocal axes of the conventional cell.", "The remaining notes are on the crystal's structure and ground state.", "The gap of a halide in r²SCAN+rVV10 is typically 25 to 35% too narrow, by our tests."], "caution": "Some of these results are doubtful; see the notes after them.", "values": {"electron_mass_mₑ": "over 50", "electron_masses_by_direction_mₑ": {"in the ab plane": "over 50", "along c": "over 50"}, "electron_density_of_states_mass_mₑ": 43, "effective_density_of_conduction_states_at_300_K_per_cm3": 7e+21, "conduction_bottom_at": "Γ", "distance_to_the_next_conduction_band_eV": 0.0, "hole_mass_mₑ": 17, "hole_masses_by_direction_mₑ": {"in the ab plane": 32, "along c": 8.6}, "hole_density_of_states_mass_mₑ": 23, "effective_density_of_valence_states_at_300_K_per_cm3": 2.8e+21, "valence_top_at": "near k = (0.67, −0.33, 0.42)", "distance_to_the_next_valence_band_eV": 0.0}, "structure": {"cell": {"a": 7.043, "c": 12.836}, "sites": [["K", "2b", 0, 0, 0], ["Na", "2c", "1/3", "2/3", 0.25], ["Ce", "2d", "2/3", "1/3", 0.25], ["Cl", "12i", 0.0154, 0.3735, 0.6328]], "relaxed_in": "r²SCAN+rVV10", "starting_structure": "a calculated one from the Alexandria database"}, "ground_state": {"method": "r²SCAN+rVV10", "program": "dft", "energy_above_hull_meV_per_atom": 11, "magnetic_order": "none"}, "notes_on_the_results": {"notes": ["The conduction band comes within 0.02 eV of its bottom at a point near k = (0.67, −0.33, 0.42) too.", "Electrons, whose edge lies at Γ: over 100000 mₑ in the ab plane and 55000 along c, with a harmonic mean of 91000. Their band comes within 0.02 eV of that edge at a point near k = (0.67, −0.33, 0.42), where the gap counts as direct. Their density-of-states mass, with all bands and valleys, is 42.7 mₑ. Two bands meet at the edge, to within 5 meV.", "The conduction band may be cerium's 4f, which r²SCAN misplaces.", "A check of the slopes at some points suggests that the interpolation makes the holes about 10% too heavy."], "on_the_method": {"known_error": "We have no test on bands as narrow as its electrons' and holes', whose masses depend strongly on the functional, and whose real carriers often hop as small polarons."}}, "run_times": {"this_property": ["r²SCAN+rVV10 single point with band energies, 5 runs (18 atoms, 32 k-points): from 10 s (bands at 24 k-points) to 69 s (bands at 320 k-points) on 16 vCPUs, summing to 2.8 min.", "r²SCAN+rVV10 single point with band energies (18 atoms, 32 k-points, bands at 1 k-point): 9 s on 4 vCPUs (AMD EPYC).", "BoltzTraP2, band interpolation and Boltzmann transport (18 atoms, 30 bands, 155 irreducible k-points): 7 s on 4 vCPUs (Intel Xeon).", "Together these used 46 vCPU-minutes."]}}